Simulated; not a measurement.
{"formula": "MgGeN2", "space_group": "Cm", "property": "point defect", "of": {"defect": "Sb on Ge's site", "site": ["Ge", "2a", 0.4955, 0, 0.5144]}, "method": {"name": "HSE06 supercell at one k-point, with the atoms held where r²SCAN left them after a search in PBEsol, and corrected for its size", "program": "VASP 6.6.1, with our DFT code for the band gap and the permittivities, and pydefect 0.10.1 for the correction"}, "notes": ["Charges from +1 to −1 were calculated, in a supercell of 80 atoms whose images lie 10.5 Å apart. There, at one mean-value k-point, away from Γ, VASP relaxed twelve defect structures with PBEsol, and then, with r²SCAN, the best at each charge that the defect held. A relaxation stops, often at its first step in the second functional, once it is predicted to gain under 4 meV more in the first or 8 meV in the second, and that gain is counted. One that runs out of steps may have up to 50 meV left. The size correction (after Kumagai and Oba) uses a static permittivity of 7.8 to 10.1 by axis. Of two sites it is on the one that is lowest at a charge of +1, by 0.13 eV in PBEsol. Its other charges were started only there, and on another site its levels may differ.", "Only the nearest neighbours are listed, so longer bonds may be left out.", "The remaining notes are on the crystal's structure and ground state.", "The gap in r²SCAN is typically 20 to 30% too narrow, by our tests."], "caution": "Some of these results are doubtful; see the notes after them.", "values": {"host_band_gap_eV": 2.76, "stable_charges": null, "transition_levels": [{"charges": "+1/0", "above_valence_band_eV": null, "below_conduction_band_eV": null}, {"charges": "0/-1", "above_valence_band_eV": null, "below_conduction_band_eV": null}]}, "structure": {"cell": {"a": 10.547, "b": 3.149, "c": 5.738, "beta": 98.56}, "sites": [["Mg", "2a", 0, 0, 0], ["Mg", "2a", 0.2491, 0, 0.7536], ["Ge", "2a", 0.4955, 0, 0.5144], ["Ge", "2a", 0.7463, 0, 0.2661], ["N", "2a", 0.2004, 0, 0.0944], ["N", "2a", 0.4428, 0, 0.7956], ["N", "2a", 0.6728, 0, 0.5405], ["N", "2a", 0.9296, 0, 0.3325]], "relaxed_in": "r²SCAN", "starting_structure": "a calculated one from the Alexandria database"}, "ground_state": {"method": "r²SCAN", "program": "our DFT code", "energy_above_hull_meV_per_atom": 99, "magnetic_order": "none"}, "notes_on_the_results": {"notes": ["VASP then ran HSE06 on four of the defect's structures and on the perfect cell, with the atoms held. Those are the states that were stable in r²SCAN or might become so, and the hybrid hasn't tested any other charge. The valence-band top is the perfect cell's highest level, moved by r²SCAN's step from its k-point to the true top, and the gap of 2.8 eV is HSE06's by our DFT code.", "As the Fermi level rises through the gap, the defect's charge seems to go from +1 to 0, then −1. (+1/0) isn't settled: at a charge of 0, the study in r²SCAN, with self-interaction taken out, traps its electron, and the hybrid binds it less than that study does, and by under 0.6 eV if at all, on a structure from that study. Whatever that state's energy, the charges +1 and −1 cross 2.55 eV above the valence-band top and 0.21 eV below the conduction-band bottom, so the donor level is at least that deep. (0/−1) isn't settled: at a charge of 0, the study in r²SCAN, with self-interaction taken out, traps its electron, and the hybrid binds it less than that study does, and by under 0.6 eV if at all, on a structure from that study. The charge of −1 may not be stable at all, since the state at a charge of 0 may lie lower.", "Counting from the valence-band top, the study from r²SCAN's energies, in the same gap, has (+1/0) at 2.09 eV. That study's energy at a charge of 0 isn't plain r²SCAN's, whose self-interaction tends to spread a carrier. The trapped electron's energy is taken from its orbital, as calculated in the same structure without that carrier. Not all of that study's levels are settled.", "At a charge of +1, it has 4 N at 1.93 to 2.05 Å, where Ge had 4 N at 1.78 to 1.96 Å. At a charge of −1, it has 4 N at 2.01 to 2.26 Å, where Ge had 4 N at 1.78 to 1.96 Å, and lies 0.4 Å off the site.", "With self-interaction taken out, the study in r²SCAN traps an electron 0.67 eV from the conduction-band bottom, at a charge of 0. Methods can differ by half an eV or more on such a carrier, even on one structure.", "These further numbers aren't settled. A state at a charge of 0 isn't counted, since a carrier is bound less than in r²SCAN with its self-interaction taken out. If it is counted, then by HSE06's own states, at +1, 0 and −1, (+1/0) lies 0.30 eV below the conduction-band bottom, and (0/−1) lies 0.12 eV below the conduction-band bottom.", "No starting structure put a second electron into the first one's distortion, so a state with two may lie lower than any here, which would deepen its level or add one.", "HSE06 often makes so wide a gap too narrow, by a few tenths of an eV or, in the widest, by over 2 eV, so levels may lie further from one edge or both than is given, and one just inside the true gap may be missed.", "The remaining notes are on the crystal's structure and ground state.", "The crystal lies 99 meV per atom above another structure of this formula, one from the Materials Project in space group Pna2_1."], "on_the_method": {"known_error": "Twenty donors' levels were 0.13 eV from measured ones on average, but the eight deeper than 0.1 eV were 0.3 off and the worst 1.2."}}, "run_times": {"this_property": ["Our DFT code, r²SCAN single point (8 atoms, 96 k-points): 9 s on 4 vCPUs (Intel Xeon).", "Our DFT code, HSE06 single point with band energies (8 atoms, 96 k-points, bands at 2 k-points): 14 min on 16 vCPUs (Intel Xeon).", "Our DFT code, r²SCAN single point with band energies (8 atoms, 225 k-points, bands at 4 k-points): 12 s on 4 vCPUs (Intel Xeon).", "Our DFT code, r²SCAN DFPT Γ-point phonons, permittivity and Born charges with their ground state (8 atoms, 160 k-points, further k-points of its own for the field's response): 42 s on 16 vCPUs (Intel Xeon).", "pydefect, finite-size charge corrections, 18 runs: 2 to 3 s each on 4 vCPUs (AMD EPYC), summing to 41 s.", "Its runs, timed or not, include those on the perfect crystal, and the semilocal search for the defect's structures."]}}